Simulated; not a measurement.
{"formula": "Ca3Cu2O4F2", "space_group": "I4/mmm", "property": "refractive index and optical absorption", "method": {"name": "r²SCAN by independent particles, moved to HSE06's gap, without excitons, local fields, phonons or spin–orbit coupling", "program": "dft", "known_error": "We have no test on magnets, and in our tests on 54 other crystals with direct gaps over 1.2 eV, it missed the refractive index measured below the gap by 3% on average."}, "notes": ["The onsets share the error of HSE06's gap. In our tests on nine magnetic oxides of copper, HSE06's gap was always wider than the measured one, by 1.4 eV on average.", "The remaining notes are on the crystal's structure and ground state.", "r²SCAN can choose the wrong magnetic order, or give one to a crystal that really has none."], "caution": "Some of these results are doubtful; see the notes after them.", "structure": {"cell": {"a": 3.808, "c": 18.622}, "sites": [["Ca", "2a", 0, 0, 0], ["Ca", "4e", 0, 0, 0.1671], ["Cu", "4e", 0, 0, 0.4179], ["O", "8g", 0, 0.5, 0.086], ["F", "4e", 0, 0, 0.2876]], "relaxed_in": "r²SCAN", "starting_structure": "a calculated one from the Open Quantum Materials Database"}, "values": {"refractive_index_at_long_wavelengths": 2.08, "electronic_permittivity": 4.35, "refractive_index_at_589_nm": 2.22, "refractive_index_at_589_nm_by_polarisation": {"across c": 2.41, "along c": 1.79}, "birefringence_at_long_wavelengths": 0.464, "birefringence_at_589_nm": 0.621, "abbe_number": 9.1, "onset_of_direct_absorption_at_1_per_μm_eV": 3.73, "onset_above_band_gap_eV": 0.93, "onset_of_direct_absorption_at_10_per_μm_eV": 3.73, "direct_absorption_at_589_nm_per_μm": 0, "efficiency_of_an_ideal_solar_cell_0.5_μm_thick_by_direct_absorption_percent": 0.3}, "ground_state": {"method": "r²SCAN", "program": "dft", "energy_above_hull_meV_per_atom": 68, "magnetic_order": "antiferromagnetic"}, "notes_on_the_results": {"notes": ["Every transition is moved up by 2.38 eV, which makes the least direct gap 3.73 eV, as in HSE06. The band gap in HSE06 is 2.80 eV, and without phonons nothing is absorbed between the two.", "The transition across r²SCAN's least direct gap is allowed: its Kane energy 2|p|²/m is 1.88 eV, as a mean over polarisations (2.8 across c and 0.00 along c). Several states lie at each end, and the Kane energy is summed over those at one end.", "The polarisations' onsets lie close together: their spread, from where one reaches 1 per μm to where all do, is 0.03 eV.", "Up to 11 eV, the mean ε₂, smoothed by 0.1 eV, has peaks of 17 at 3.8 eV, 1.6 at 4.9 eV, 1.6 at 6.3 eV and 2.1 at 7.1 eV.", "Sunlight (AM1.5G) offers 3.1 mA/cm² above the band gap of 2.80 eV, of which a film 500 nm thick on a mirror, with no reflection at its front, absorbs 0.2 by direct transitions. With only the radiative loss of a perfect absorber with that gap, a film's efficiency would be 0.3%. With so indirect a gap a real film also absorbs with a phonon's help, as silicon does, and could be far more efficient. That is as uncertain as the absorption near the edge.", "The shift exceeds the gap that it corrects, so the strength of the absorption near the edge is uncertain. Where that absorption is strong, the index is uncertain too, even at long wavelengths. In a magnet one shift for all transitions is crude, and those within an ion's own shell, which colour many such crystals, are missing.", "The remaining notes are on the crystal's structure and ground state.", "Without a U, the gap in r²SCAN of a compound with moments on an open d shell can be several times too narrow."]}, "run_times": {"this_property": ["HSE06 single point with band energies (22 atoms, 32 k-points, bands at 5 k-points, spin-polarised): 54 s on 16 vCPUs (AMD EPYC).", "r²SCAN single point with independent-particle optics (22 atoms, 144 k-points, 72-point k-mesh for the optics, 197 bands, k·p interpolation between the k-points, spin-polarised): 78 s on 16 vCPUs (AMD EPYC).", "r²SCAN single point with independent-particle optics (22 atoms, 144 k-points, 1 k-point for the optics, 58 empty bands, spin-polarised): 26 s on 16 vCPUs (AMD EPYC).", "Together these used 42 vCPU-minutes."]}}